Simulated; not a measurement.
{"formula": "C5H4BrCl2CuN", "space_group": "C2/c", "property": "refractive index and optical absorption", "method": {"name": "r²SCAN+rVV10 by independent particles, moved to HSE06's gap, without excitons, local fields, phonons or spin–orbit coupling", "program": "dft", "known_error": "We have no test on magnets, and in our tests on 54 other crystals with direct gaps over 1.2 eV, it missed the refractive index measured below the gap by 3% on average."}, "notes": ["The onsets share the error of HSE06's gap. In our tests on 44 magnetic insulators of 3d metals, HSE06 missed the measured gap, mostly an edge of absorption, by 0.7 eV on average, and was usually too wide.", "Coordinates of k are in the reciprocal axes of the conventional cell.", "The remaining notes are on the crystal's structure and ground state.", "r²SCAN binds monovalent Cu in halides too weakly against divalent Cu and the metal, by 0.3 to 0.5 eV for each Cu atom in our tests against measurement. So it makes the real CuCl, CuBr and CuI unstable, and halides with less Cu too stable.", "Without a U, the gap in r²SCAN+rVV10 of a compound with moments on an open d shell can be several times too narrow.", "r²SCAN+rVV10 can choose the wrong magnetic order, or give one to a crystal that really has none."], "caution": "Some of these results are doubtful; see the notes after them.", "values": {"refractive_index_at_long_wavelengths": 1.77, "electronic_permittivity": 3.14, "refractive_index_at_589_nm": 1.81, "refractive_index_at_589_nm_by_polarisation": {"at 9° from a": 1.78, "along b": 1.81, "nearly perpendicular to the ab plane": 1.85}, "birefringence_at_long_wavelengths": 0.062, "birefringence_at_589_nm": 0.063, "abbe_number": 23, "onset_of_direct_absorption_at_1_per_μm_eV": 3.24, "onset_above_band_gap_eV": 0.13, "onset_of_direct_absorption_at_10_per_μm_eV": 4.6, "direct_absorption_at_589_nm_per_μm": 0, "efficiency_of_an_ideal_solar_cell_0.5_μm_thick_by_direct_absorption_percent": 1.6}, "structure": {"cell": {"a": 15.615, "b": 9.003, "c": 11.999, "beta": 102.51}, "sites": [["N", "8f", 0.1045, 0.248, 0.0682], ["H", "8f", -0.0033, 0.2037, 0.9403], ["H", "8f", 0.0676, -0.01, 0.8618], ["H", "8f", 0.2238, 0.0722, 0.4523], ["H", "8f", 0.199, 0.4216, 0.8817], ["Cu", "8f", 0.0438, 0.4149, 0.1303], ["C", "8f", 0.0632, 0.1691, 0.9772], ["C", "8f", 0.1033, 0.0521, 0.9344], ["C", "8f", 0.1866, 0.2117, 0.1174], ["C", "8f", 0.1896, 0.0169, 0.985], ["C", "8f", 0.2331, 0.0994, 0.0779], ["Br", "8f", 0.2398, 0.3204, 0.2485], ["Cl", "4e", 0, 0.2432, 0.25], ["Cl", "4e", 0, 0.5867, 0.25], ["Cl", "8f", 0.1006, 0.413, 0.528]], "relaxed_in": "r²SCAN+rVV10", "starting_structure": "a measured one from the Crystallography Open Database"}, "ground_state": {"method": "r²SCAN+rVV10", "program": "dft", "energy_above_hull_meV_per_atom": 272, "magnetic_order": "antiferromagnetic"}, "notes_on_the_results": {"notes": ["Every transition is moved up by 1.82 eV, which makes the least direct gap 3.12 eV, as in HSE06. That is also its band gap, to within 0.02 eV.", "The transition across r²SCAN+rVV10's least direct gap, at a point near k = (0.25, 0.28, −0.17), is forbidden or nearly so: its Kane energy 2|p|²/m is under 0.01 eV. No transition at that point up to 3.0 eV higher has a mean Kane energy of 1 eV.", "Some polarisation reaches 1 per μm at 3.15 eV, but from 3.59 to 3.75 eV none does, and only at 3.98 eV do they all. The first polarisation lies at 7° from c and the last at 42° from a, 67° apart. In between, the strongest absorption falls back to 0.01 per μm, at 3.66 eV.", "Up to 10 eV, the mean ε₂, smoothed by 0.1 eV, has 5 peaks, of which the lowest in energy and the most prominent are 0.29 at 3.3 eV, 1.6 at 5.2 eV, 2.5 at 6.3 eV and 3.5 at 6.7 eV.", "Sunlight (AM1.5G) offers 1.3 mA/cm² above the band gap of 3.11 eV, of which a film 500 nm thick on a mirror, with no reflection at its front, absorbs 0.6. With only the radiative loss of a perfect absorber with that gap, a film's efficiency would be 1.6%. That is as uncertain as the absorption near the edge.", "The shift exceeds the gap that it corrects, so the strength of the absorption near the edge is uncertain. Where that absorption is strong, the index is uncertain too, even at long wavelengths. In a magnet one shift for all transitions is crude, and those within an ion's own shell, which colour many such crystals, are missing. Local fields would lower the index and the absorption most for light polarised perpendicular to its chains.", "A weaker band lies below the main absorption, and the onset at 1 per μm may be either's."]}, "run_times": {"this_property": ["HSE06 single point with band energies (56 atoms, 9 k-points, bands at 9 k-points, spin-polarised): 97 s on 32 vCPUs (AMD EPYC).", "r²SCAN+rVV10 single point with independent-particle optics (56 atoms, 48 k-points, 310 bands, k·p interpolation between the k-points, spin-polarised): 3.7 min on 16 vCPUs (AMD EPYC).", "r²SCAN+rVV10 single point with independent-particle optics (56 atoms, 48 k-points, 1 k-point for the optics, 72 empty bands, spin-polarised): 3.3 min on 16 vCPUs (AMD EPYC).", "Together these used 2.7 vCPU-hours."]}}